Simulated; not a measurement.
{"formula": "Y2Si2O7", "space_group": "P2_1/c", "property": "core-level shift in X-ray photoemission", "of": {"line": "O 1s", "reference": "IrO₂, in space group 136"}, "method": {"name": "r²SCAN without spin–orbit coupling, with a core electron taken out of one atom in a supercell of 88 atoms, and the valence electrons relaxed (ΔSCF). Our own script subtracts the reference crystal's result", "program": "VASP 6.6.1, with our DFT code and pydefect 0.10.1 for a charged supercell's images", "known_error": "In our tests on 16 lines of oxides with a gap, 11 shifts were 0.4 to 1.5 eV above the measured ones, by 1.1 on average, and the others, which were Ti's and those of the narrow-gap Bi₂O₂Se, were up to 0.8 below them."}, "notes": ["The hole leaves the supercell charged. The screening part includes a correction of +0.64 eV for its periodic images, with the electrons' permittivity of 3.0 to 3.2 that our DFT code gives in r²SCAN.", "Counted from the valence band's top, as the known error's measurements of such crystals are too, a shift tells as much of that top as of the atom's charge. Counted from the Fermi level, as most spectra are, the line would lie higher by up to that top's real distance from the conduction band. The top is r²SCAN's, whose error differs between kinds of state, so a small shift between two crystals with unlike tops may be the functional's.", "The sites of O are numbered as the structure lists them, and a value without a site is the mean over its atoms.", "A positive shift is a higher binding energy than the reference's. The initial-state part is from the level's depth in the ground state, and the screening part is positive where the hole is screened less well than in the reference. Satellites, vibrations and surfaces are left out.", "The level's depth is from the crystal's own cell, and the screening part from two runs of the supercell with the same settings, with the hole and without. There the hole's atom is a species of its own, and the others may have softer PAW files.", "The reference was calculated at its measured structure.", "The remaining notes are on the crystal's structure and ground state.", "The gap in r²SCAN is typically 20 to 30% too narrow, by our tests."], "values": {"binding_energy_from_the_valence_band_top_eV": 528.59, "binding_energy_shift_eV": -1.41, "initial_state_part_eV": -3.97, "screening_part_eV": 2.55, "binding_energy_from_the_valence_band_top_by_site_eV": {"O1": 529.42, "O2": 528.38, "O3": 528.5, "O4": 528.46}, "binding_energy_shift_by_site_eV": {"O1": -0.58, "O2": -1.62, "O3": -1.5, "O4": -1.54}, "initial_state_part_by_site_eV": {"O1": -3.46, "O2": -4.14, "O3": -3.96, "O4": -4.05}, "screening_part_by_site_eV": {"O1": 2.88, "O2": 2.52, "O3": 2.46, "O4": 2.51}, "counted_from": "the valence band's top", "reference_counted_from": "the Fermi level"}, "structure": {"cell": {"a": 4.701, "b": 10.852, "c": 5.594, "beta": 96.08}, "sites": [["Y", "4e", 0.388, 0.1507, 0.5927], ["Si", "4e", 0.1404, 0.6118, 0.3566], ["O", "2a", 0, 0, 0], ["O", "4e", 0.1179, 0.2018, 0.2512], ["O", "4e", 0.2944, 0.5514, 0.1348], ["O", "4e", 0.3772, 0.6823, 0.5399]], "relaxed_in": "r²SCAN", "starting_structure": "a calculated one from the Materials Project"}, "ground_state": {"method": "r²SCAN", "program": "our DFT code", "energy_above_hull_meV_per_atom": 0, "magnetic_order": "none"}, "run_times": {"this_property": ["Our DFT code, r²SCAN DFPT permittivity and Born charges with their ground state (22 atoms, 40 k-points): 45 s on 16 vCPUs (AMD EPYC).", "pydefect, image-charge correction: 2 s on 4 vCPUs (AMD EPYC).", "Its runs, timed or not, include those on its reference."]}}